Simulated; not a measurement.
{"formula": "BaSe", "space_group": "Fm-3m", "property": "the gap in a hybrid whose exact exchange follows the crystal's screening at every distance", "method": {"name": "a range-separated dielectric-dependent hybrid, starting from the crystal as relaxed in r²SCAN+rVV10", "program": "dft", "run_in": "DD-RSH-CAM with spin–orbit coupling", "in_general": "DD-RSH-CAM (Chen et al., 2018, Phys. Rev. Materials 2, 073803) has full exact exchange at short range, and at long range a share 1/ε∞, by r²SCAN. Elements beyond Ni bring spin–orbit coupling, except beside some lanthanides. Zero-point motion is omitted. On 37 semiconductors without O or Cu, at measured cells, its mean error was 0.16 eV, and plain HSE06's 0.22. Many oxides' gaps are 0.5 to 1 eV too wide. The DFT code gives the permittivity, the screening and the levels. Our own scripts fit the range, and find the band edges, taking levels between the k-mesh's points from a like hybrid of shorter range."}, "notes": ["The share at long range is the inverse of the electronic permittivity, which by perturbation theory in r²SCAN is 4.79."], "structure": {"cell": {"a": 6.608}, "sites": [["Ba", "4a", 0, 0, 0], ["Se", "4b", 0.5, 0.5, 0.5]], "relaxed_in": "r²SCAN+rVV10", "starting_structure": "a measured one from the Crystallography Open Database"}, "values": {"band_gap_by_DD-RSH-CAM_in_eV": 3.29, "excess_of_the_least_direct_gap_over_the_band_gap_by_DD-RSH-CAM_in_eV": 0.21, "electronic_permittivity_by_r²SCAN": 4.79, "inverse_range_of_the_screening_in_Å⁻¹": 1.18}, "notes_on_the_results": {"notes": ["The DFT code calculated the crystal as relaxed in r²SCAN+rVV10, with no atom moved, and made its orbitals self-consistent in the dielectric-dependent hybrid DD-RSH-CAM. Here its share of exact exchange falls from 100% at short range to 20.9% at long range, and the rest is PBE's. The share is half way down when two electrons are 0.40 Å apart.", "The inverse range, μ = 1.18 Å⁻¹, is fitted to the screening, as calculated at 306 wavevectors in the random-phase approximation on r²SCAN's bands.", "Band gap in DD-RSH-CAM, with spin–orbit coupling: 3.29 eV, indirect, from Γ to X. The least direct gap is 3.50 eV, at X. Without the coupling the band gap is 3.44 eV."]}, "run_times": {"this_calculation": ["r²SCAN DFPT permittivity and Born charges with their ground state (2 atoms, 6×6×6 k-mesh, 6×6×6 k-mesh for the field's response in a reduced basis): 19 s on 4 vCPUs (Intel Xeon).", "RPA@r²SCAN dielectric matrix at one q-point with its ground state (2 atoms, 2×2×2 k-mesh, 648 empty bands, 150 eV screening cutoff): 4 s on 4 vCPUs (Intel Xeon).", "DD-RSH-CAM single point (2 atoms, 5×5×5 k-mesh): 8 s on 16 vCPUs (Intel Xeon).", "DD-RSH-CAM's screened stand-in single point with band energies (2 atoms, 5×5×5 k-mesh, bands at 2 k-points): 7 s on 16 vCPUs (Intel Xeon).", "r²SCAN+SOC single point with band energies (2 atoms, 5×5×5 k-mesh, with a search for the band edges over many further k-points): 8 s on 4 vCPUs (Intel Xeon).", "DD-RSH-CAM+SOC single point (2 atoms, 5×5×5 k-mesh): 62 s on 16 vCPUs (Intel Xeon).", "DD-RSH-CAM's screened stand-in+SOC single point with band energies (2 atoms, 5×5×5 k-mesh, bands at 1 k-point): 24 s on 16 vCPUs (Intel Xeon).", "Together these used 29 vCPU-minutes."]}}